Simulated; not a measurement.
{"property": "formation energy and charge levels of a defect in a 2D semiconductor or insulator", "host": "monolayer MoTe₂ (2H)", "formula": "MoTe2", "defect": "Ru on a site of Mo beside an adatom of H", "symbol": "Ru_Mo–H_ad", "series": ["Atoms on a site of Mo, beside an adatom of H, in monolayer MoTe₂, with what is put in changing", "Monolayers with Ru on the site of a cation beside H as an adatom, with the host changing"], "method": "Plane-wave PAW DFT in our DFT code, on a free-standing monolayer that repeats only in its plane, with no symmetry and no vibrations. r²SCAN+rVV10 made 130 rough relaxations in a cell of 36 sites at one k-point, from different sites, remade bonds, random moves and net spins, and from the lowest neutral shapes among 120 relaxations in a learned potential. The search had no starts from the learned potential PET-MAD. In 3,051 other cases its starts gave a neutral form over 0.1 eV (4% of a typical gap) below the other first starts' in 1.0%, and such a form of another defect in 2.4%. That test covered only neutral states. r²SCAN+rVV10 relaxed the lowest few at each charge in the main cell of 108 sites at Γ, and HSE06, which has no dispersion here, relaxed the lowest few of those, and each charge's shape at the next. r²SCAN+rVV10 also tried HSE06's lowest. rev-vdW-DF2 relaxed only r²SCAN+rVV10's lowest, or failing that HSE06's. Each of these three functionals has its own lattice, which is held. Forces were brought under 0.025 eV/Å. The charges from −2 to +2 were tried. The screened hybrid is a single point on HSE06's structure. It is r²SCAN with a share of exact exchange that follows the sheet's calculated screening, from 5% at short range to 100% at long range. Spin–orbit coupling is only in the values that name it, which are single points with any moment along the normal. Each listed charge's lowest state in the main cell was tested by our DFT code's search for lower electronic states. A charged cell is corrected to a lone defect by our own form of the dielectric-slab correction (after Komsa and others, Phys. Rev. X 4, 031044), with r²SCAN+rVV10's static polarisabilities and the far atoms' potentials.", "lab_check_and_known_error": "This kind missed its lab check for levels, sites and ionisation energies, and passed it for the type of doping. The levels were measured by tunnelling in Mo and W dichalcogenides on substrates, while these sheets are free, and are themselves uncertain by 0.1 to 0.35 eV. With spin–orbit shifts added, HSE06's one-electron levels missed 21 measured depths by 0.30 eV on average (14% of the gap, against a mark of 10%), mostly by being shallower, and ordered 87% of clearly different pairs rightly. Its charge transition levels missed 12 by 0.29 eV (15%), the screened hybrid's by 0.27 (14%), and both ordered only 55% rightly. HSE06 had the measured type of doping in 24 of 26 cases, and the site, shape or spin in 10 of 14, some of them measured on thicker crystals, and two hosts' ionisation energies missed by 3% on average. Before doubtful measurements were set aside those were 25 of 29, 10 of 15 and, for three hosts, 6%. No formation energy was checked against a measurement. In r²SCAN+rVV10, and mostly in Mo and W dichalcogenides, a cell about twice as large moved formation energies and levels by 0.02 eV on average (under 1% of the mean energy or gap), though a shallow carrier's can move by 0.2. In that functional VASP repeated 49 formation energies to 0.02 eV on average (0.7% of their mean size), and 99 levels to under 0.01 eV (0.3% of the gap). In 59 cases from across this kind, a search with three times the starts found an HSE06 state that was over 0.1 eV lower (4% of a typical gap) at 10 of 195 charges, by up to 0.85 eV, though at none in a Mo or W dichalcogenide.", "definitions": "A defect counts as named while its guests stay near their sites and no other atom leaves its own by most of a bond. Other defects of the same atoms, such as swaps, weren't searched in full. Charge transition levels are thermodynamic, between the lowest shapes and spins found at each charge, and include the weakly screened energy of charging a sheet in vacuum. Of the band gaps, only the screened hybrid's and G₀W₀'s have that energy too, so a level just beyond another method's edge (a negative depth) can be inside a free sheet's gap. The screened hybrid's depths can be a few tenths of an eV too large, as its gap is mostly wider than G₀W₀'s and lacks spin–orbit coupling. A substrate or a dielectric would narrow the gap, and make donors and acceptors shallower. A carrier spreads over the cell if its mean weight on the outer half of the atoms is over 60% of that on all. A charge that is only such a carrier isn't counted, and a method that doesn't hold a charge has no value for its levels. A defect that is positive at mid-gap acts as a donor, and one that is negative as an acceptor, while a neutral one may still be a deep trap. There two charges are given where a level lies within 0.1 eV, and a neutral defect's spread carrier counts as given up. The screening length is 2π times the in-plane polarisability. One-electron levels are Kohn–Sham eigenvalues above that method's valence band, aligned by the far atoms with no charge correction. They're among the ten bands on either side of the last filled one, less those that spread over the cell. Without spin or spin–orbit coupling each holds two electrons. HSE06's solid reservoirs have r²SCAN+rVV10's cells, which are scaled to its own minimum unless they hold layers, chains or molecules. In a limit that is rich in one of the host's elements, the monolayer sets the other's, and no further compound is considered. A method in which the monolayer is unstable against its elements has no such limits. Heights count from the bent sheet, and nearest atoms are in Å from the defect's middle, with z along the normal. Moments are Hirshfeld's. A small v is a vacancy.", "notes": ["HSE06 suits metals poorly, so its formation energies that rest on metallic Ru are less sure, though the levels don't rest on that. In HSE06, r²SCAN+rVV10 and rev-vdW-DF2 that metal has a cohesion of about 5.3, 6.7 and 7.2 eV an atom.", "In HSE06 and r²SCAN+rVV10 neutral Ru_Mo–H_ad is metastable, since the same atoms are lower as another defect, which is described at the end. No barrier between them was calculated, and no other neutral value is of that form.", "Ru_Mo–H_ad(-1) has opposed moments in HSE06, which favours them, so it may be a broken-symmetry stand-in for the true spin state. Its largest moment is 0.8 μB there, and 0.0 in r²SCAN+rVV10, where a search found a state only 3 meV lower, probably with moments.", "Ru_Mo–H_ad(-2) has opposed moments in HSE06, which favours them, so it may be a broken-symmetry stand-in for the true spin state. Its largest moment is 0.9 μB there, and 0.8 in r²SCAN+rVV10."], "host_values": {"lattice_constants_Å": {"HSE06": [3.512], "r²SCAN+rVV10": [3.54], "rev-vdW-DF2": [3.538]}, "bonds_in_HSE06_Å": {"Mo–Te": [2.7]}, "band_gap_eV": {"HSE06": 1.57, "screened hybrid": 1.9, "r²SCAN+rVV10": 1.17, "rev-vdW-DF2": 1.11, "r²SCAN+rVV10 with spin–orbit coupling": 1.04, "G₀W₀ from r²SCAN, on HSE06's structure": 1.67}, "valence_band_from_the_vacuum_eV": {"HSE06": -5.22, "screened hybrid": -5.4, "r²SCAN+rVV10": -5.08, "rev-vdW-DF2": -5.08, "r²SCAN+rVV10 with spin–orbit coupling": -4.95}, "static_screening_length_in_r²SCAN+rVV10_Å": 67.6, "carriers_trapped_by_the_perfect_sheet": {"about": "In the same cells and methods, the sheet with no defect was searched for a pair of holes or of electrons that traps itself, from joined atoms and broken bonds, and in HSE06 for a single carrier, from a few distortions. A positive depth means that they are lower trapped than in the band, and a negative one that the state is metastable. No barrier to trapping was calculated, and none of this was checked against a measurement.", "states": [{"carriers": "an electron", "structure_in_HSE06": "No bond is made or broken. The largest moment is 0.78 μB, on Mo.", "transition": "(0/-1)", "below_the_conduction_band_eV": {"HSE06": -0.06, "screened hybrid": 0.02}}, {"carriers": "two electrons", "structure_in_HSE06": "No bond is made or broken. The largest moment is 0.80 μB, on Mo.", "transition": "(0/-2)", "below_the_conduction_band_eV": {"HSE06": -0.33, "screened hybrid": -0.24}}]}, "formation_energy_eV_per_formula_unit": {"HSE06": -1.0, "r²SCAN+rVV10": -0.66, "rev-vdW-DF2": -0.53}}, "formation_energy_when_neutral_eV": {"caution": "Some of these results are doubtful; see the notes after them.", "from hcp Ru, H₂ gas and bcc Mo": {"HSE06": 1.9, "r²SCAN+rVV10": 2.13, "rev-vdW-DF2": 2.15}, "on the two limits": "They are lower bounds, since a guest's own compounds with the host's elements may form first, which can raise them by several eV.", "Mo-rich, with Ru from hcp Ru and H from H₂ gas": {"HSE06": 1.9, "r²SCAN+rVV10": 2.13, "rev-vdW-DF2": 2.15}, "Te-rich, with Ru from hcp Ru and H from H₂ gas": {"HSE06": 0.9, "r²SCAN+rVV10": 1.47, "rev-vdW-DF2": 1.62}, "notes_on_the_results": {"caution": ["At the charge 0 the same atoms were 0.9 eV lower as another defect, in HSE06, which isn't counted."]}}, "energy_to_part_it_into_its_two_neutral_defects_eV": {"HSE06": 0.6, "r²SCAN+rVV10": 0.61, "rev-vdW-DF2": 0.59}, "charge_with_the_Fermi_level_at_mid_gap": {"HSE06": "0", "screened hybrid": "0", "r²SCAN+rVV10": "0", "rev-vdW-DF2": "+1 or 0"}, "charges_stable_within_the_gap": {"HSE06": [1, 0, -1], "screened hybrid": [1, 0, -1]}, "charge_transition_levels": [{"transition": "(+2/+1)", "caution": "Some of these results are doubtful; see the notes after them.", "from_the_vacuum_eV": {"HSE06": -5.53, "screened hybrid": -5.56, "r²SCAN+rVV10": -5.55, "rev-vdW-DF2": -5.68, "r²SCAN+rVV10 with spin–orbit coupling": -5.52}, "above_the_valence_band_eV": {"HSE06": -0.31, "screened hybrid": -0.16, "r²SCAN+rVV10": -0.47, "rev-vdW-DF2": -0.6, "r²SCAN+rVV10 with spin–orbit coupling": -0.58}, "below_the_conduction_band_eV": {"HSE06": 1.88, "screened hybrid": 2.06, "r²SCAN+rVV10": 1.65, "rev-vdW-DF2": 1.7, "r²SCAN+rVV10 with spin–orbit coupling": 1.62}, "notes_on_the_results": {"caution": ["At the charge +2 the same atoms were 0.6 eV lower as another defect, in r²SCAN+rVV10's rough search, which isn't counted. At the charge +1 the same atoms were 0.3 eV lower as another defect, in r²SCAN+rVV10's rough search, which isn't counted."]}}, {"transition": "(+1/0)", "caution": "Some of these results are doubtful; see the notes after them.", "from_the_vacuum_eV": {"HSE06": -4.66, "screened hybrid": -4.59, "r²SCAN+rVV10": -4.65, "rev-vdW-DF2": -4.62, "r²SCAN+rVV10 with spin–orbit coupling": -4.63}, "above_the_valence_band_eV": {"HSE06": 0.56, "screened hybrid": 0.81, "r²SCAN+rVV10": 0.43, "rev-vdW-DF2": 0.46, "r²SCAN+rVV10 with spin–orbit coupling": 0.31}, "below_the_conduction_band_eV": {"HSE06": 1.01, "screened hybrid": 1.09, "r²SCAN+rVV10": 0.74, "rev-vdW-DF2": 0.64, "r²SCAN+rVV10 with spin–orbit coupling": 0.72}, "notes_on_the_results": {"caution": ["At the charge +1 the same atoms were 0.3 eV lower as another defect, in r²SCAN+rVV10's rough search, which isn't counted. At the charge 0 the same atoms were 0.9 eV lower as another defect, in HSE06, which isn't counted."]}}, {"transition": "(0/-1)", "caution": "Some of these results are doubtful; see the notes after them.", "from_the_vacuum_eV": {"HSE06": -4.16, "screened hybrid": -4.05, "r²SCAN+rVV10": -4.09, "rev-vdW-DF2": -4.16, "r²SCAN+rVV10 with spin–orbit coupling": -4.07}, "above_the_valence_band_eV": {"HSE06": 1.06, "screened hybrid": 1.35, "r²SCAN+rVV10": 0.99, "rev-vdW-DF2": 0.92, "r²SCAN+rVV10 with spin–orbit coupling": 0.87}, "below_the_conduction_band_eV": {"HSE06": 0.51, "screened hybrid": 0.55, "r²SCAN+rVV10": 0.18, "rev-vdW-DF2": 0.19, "r²SCAN+rVV10 with spin–orbit coupling": 0.17}, "notes_on_the_results": {"caution": ["At the charge 0 the same atoms were 0.9 eV lower as another defect, in HSE06, which isn't counted. At the charge -1 the same atoms were 0.3 eV lower as another defect, in r²SCAN+rVV10's rough search, which isn't counted."]}}, {"transition": "(-1/-2)", "caution": "Some of these results are doubtful; see the notes after them.", "from_the_vacuum_eV": {"HSE06": -3.46, "screened hybrid": -3.39, "r²SCAN+rVV10": -3.45, "rev-vdW-DF2": -3.36, "r²SCAN+rVV10 with spin–orbit coupling": -3.43}, "above_the_valence_band_eV": {"HSE06": 1.76, "screened hybrid": 2.01, "r²SCAN+rVV10": 1.63, "rev-vdW-DF2": 1.72, "r²SCAN+rVV10 with spin–orbit coupling": 1.51}, "below_the_conduction_band_eV": {"HSE06": -0.19, "screened hybrid": -0.11, "r²SCAN+rVV10": -0.45, "rev-vdW-DF2": -0.62, "r²SCAN+rVV10 with spin–orbit coupling": -0.48}, "notes_on_the_results": {"caution": ["In HSE06 and the screened hybrid the perfect sheet's own level for trapped electrons is deeper than this one or within 0.2 eV of it, so in this step the defect holds them little better, if at all. At the charge -1 the same atoms were 0.3 eV lower as another defect, in r²SCAN+rVV10's rough search, which isn't counted."]}}], "agreement_of_the_methods": "HSE06, r²SCAN+rVV10 and rev-vdW-DF2 agree on the sign of the formation energy from the elements, and span 0.25 eV, or 12% of the largest. HSE06, screened hybrid, r²SCAN+rVV10 and rev-vdW-DF2 agree on its charge at mid-gap, though a level lies close to there. From the vacuum, the 4 functionals' (+2/+1) levels span 0.15 eV, or 10% of HSE06's gap. From the vacuum, the 4 functionals' (+1/0) levels span 0.07 eV, or 4% of HSE06's gap. From the vacuum, the 4 functionals' (0/-1) levels span 0.11 eV, or 7% of HSE06's gap. From the vacuum, the 4 functionals' (-1/-2) levels span 0.10 eV, or 6% of HSE06's gap.", "states": [{"charge": 2, "method": "HSE06", "net_spin_μB": 1, "structure": "One Ru lies 0.23 Å sideways from a site of Mo, with 6 Te at 2.60 (×2), 2.65 and 2.68 (×3) Å and 4 Mo at 3.31 (×2), 3.49 and 3.57 Å. One H lies 0.03 Å beyond the sheet's outer plane of atoms, in line with a site of Mo along the normal, with 1 Mo at 1.74 Å and 1 Te at 2.01 Å. The Ru and the H are 4.43 Å apart.", "largest_moments_μB": ["Mo 0.45", "Mo 0.32", "Ru 0.19", "Mo 0.18", "Mo -0.11", "Mo -0.06", "Mo -0.06"], "Bader_charges_e": ["Ru -0.19", "H -0.22"], "one_electron_levels_in_the_gap_eV": {"HSE06": ["1.16: up, empty, 53% on Mo, 30% on Te, 17% on Ru", "1.23: up, empty, 61% on Mo, 29% on Te, 8% on Ru", "1.45: up, empty, 70% on Mo, 26% on Te", "0.86: down, empty, 57% on Mo, 28% on Te, 13% on Ru", "1.18: down, empty, 52% on Mo, 30% on Te, 18% on Ru", "1.38: down, empty, 67% on Mo, 25% on Te, 7% on Ru", "1.56: down, empty, 62% on Mo, 28% on Te, 9% on Ru"], "r²SCAN+rVV10 with spin–orbit coupling": ["0.44: empty", "0.66: empty", "0.69: empty", "0.76: empty", "0.87: empty", "0.94: empty", "1.01: empty"]}, "charge_correction_eV": 2.56, "nearest_atoms": ["Ru 2.01 -0.05 0.03", "H -2.01 0.05 1.88", "Mo -1.84 0.08 0.15", "Te -3.66 -1.09 1.91", "Te -1.74 2.23 1.88", "Te 0.17 -0.95 1.73", "Te 0.06 -0.89 -1.59", "Te 1.76 1.99 -1.68", "Te 3.63 -1.00 1.83", "Te 3.60 -1.00 -1.80", "Te 1.79 2.01 1.73", "Mo 5.32 0.01 0.00", "Mo 3.56 -2.99 0.01", "Mo 3.58 3.06 0.01", "Mo 0.06 -3.05 0.04", "Mo -0.03 3.13 0.04", "Mo -5.26 0.02 0.06", "Mo -3.46 -3.00 0.06", "Te -5.27 2.08 1.84", "Mo -3.50 3.10 0.06", "Te -3.49 -0.98 -1.73", "Te -1.70 -4.03 1.84", "Te -1.76 2.06 -1.72"], "next_states_found": [{"higher_by_eV": {"HSE06": 0.0}, "net_spin_μB": 1, "structure": "One Ru lies 0.24 Å sideways from a site of Mo, with 6 Te at 2.60 (×2), 2.65, 2.67 and 2.69 (×2) Å and 4 Mo at 3.30 (×2) and 3.52 (×2) Å. One H lies 0.03 Å beyond the sheet's outer plane of atoms, in line with a site of Mo along the normal, with 1 Mo at 1.73 Å. The Ru and the H are 3.95 Å apart."}]}, {"charge": 1, "method": "HSE06", "net_spin_μB": 0, "structure": "One Ru lies 0.18 Å along the normal and 0.12 Å sideways from a site of Mo, with 6 Te at 2.59 (×3), 2.65 (×2) and 3.15 Å and 6 Mo at 3.41 (×2), 3.54 (×2) and 3.59 (×2) Å. One H lies 1.26 Å beyond the sheet's outer plane of atoms, leaning from its nearest atom, with 1 Te at 1.72 Å. The Ru and the H are 4.86 Å apart.", "Bader_charges_e": ["Ru -0.20", "H -0.26"], "one_electron_levels_in_the_gap_eV": {"HSE06": ["1.25: empty, 57% on Mo, 23% on Te, 19% on Ru", "1.33: empty, 45% on Mo, 34% on Te, 20% on Ru"], "r²SCAN+rVV10 with spin–orbit coupling": ["0.75 (×2): empty", "0.83 (×2): empty"]}, "charge_correction_eV": 0.65, "nearest_atoms": ["Ru 1.56 0.90 -0.16", "H -1.56 -0.90 3.11", "Te -0.38 -0.22 2.06", "Te 1.46 2.80 1.69", "Te 3.15 -0.14 1.69", "Te -0.26 -0.15 -1.68", "Te 3.22 -0.21 -1.82", "Te 1.43 2.90 -1.82", "Te -3.85 -0.17 1.82", "Te -2.07 -3.25 1.82", "Mo 4.96 0.84 -0.05", "Mo 3.21 3.88 -0.05", "Mo -2.02 0.84 0.10", "Mo -0.28 -2.17 0.10", "Mo 3.21 -2.22 0.01", "Mo -0.32 3.89 0.01", "Mo -3.82 -2.20 0.04", "Te -2.06 2.90 1.84", "Te 1.48 -3.23 1.84"], "next_states_found": [{"higher_by_eV": {"HSE06": 0.04}, "net_spin_μB": 0, "structure": "One Ru lies 0.37 Å sideways from a site of Mo, with 6 Te at 2.57 (×2), 2.67 and 2.69 (×3) Å and 4 Mo at 3.20, 3.22, 3.50 and 3.57 Å. One H lies 0.03 Å beyond the sheet's outer plane of atoms, with 1 Mo at 1.72 Å. The Ru and the H are 4.52 Å apart."}, {"higher_by_eV": {"HSE06": 0.15}, "net_spin_μB": 2, "structure": "One Ru lies 0.28 Å sideways from a site of Mo, with 6 Te at 2.58 (×2), 2.66 and 2.69 (×3) Å and 4 Mo at 3.27 (×2), 3.52 and 3.56 Å. One H lies 0.05 Å beyond the sheet's outer plane of atoms, bridging two atoms, with 1 Mo at 1.75 Å and 1 Te at 1.94 Å. The Ru and the H are 4.52 Å apart."}]}, {"charge": 0, "method": "HSE06", "net_spin_μB": 1, "structure": "One Ru lies 0.20 Å along the normal and 0.43 Å sideways from a site of Mo, with 6 Te at 2.55, 2.58, 2.61, 2.64, 2.68 and 3.33 Å and 3 Mo at 3.16, 3.27 and 3.32 Å. One H lies 1.27 Å beyond the sheet's outer plane of atoms, leaning from its nearest atom, with 1 Te at 1.71 Å. The Ru and the H are 5.04 Å apart.", "largest_moments_μB": ["Mo 0.56", "Ru 0.31", "Mo 0.20", "Mo 0.14", "Mo -0.12", "Mo -0.10", "Mo -0.09"], "Bader_charges_e": ["Ru -0.18", "H -0.27"], "one_electron_levels_in_the_gap_eV": {"HSE06": ["0.32: up, filled, 49% on Mo, 35% on Te, 16% on Ru", "1.39: up, empty, 58% on Mo, 27% on Te, 15% on Ru", "1.30: down, empty, 55% on Mo, 28% on Te, 16% on Ru", "1.43: down, empty, 59% on Mo, 25% on Te, 15% on Ru"], "r²SCAN+rVV10 with spin–orbit coupling": ["0.32: filled", "0.82: empty", "0.88: empty", "0.92: empty"]}, "nearest_atoms": ["Ru 1.69 0.87 -0.18", "H -1.69 -0.87 3.13", "Te -0.59 -0.21 2.00", "Te -0.40 -0.09 -1.49", "Te 3.16 -0.26 -1.93", "Te 1.24 2.75 1.68", "Te 3.06 -0.16 1.75", "Te 1.23 2.86 -1.80", "Te -2.28 -3.28 1.86", "Te -4.10 -0.20 1.88", "Mo 4.84 0.73 -0.07", "Mo 3.00 3.86 -0.05", "Mo 3.01 -2.18 0.00", "Mo -2.36 0.85 0.14", "Mo -0.50 -2.25 0.12", "Mo -0.57 3.89 0.02", "Te 4.79 2.82 -1.81", "Te -2.27 2.90 1.87", "Te 1.31 -3.23 1.85", "Mo -4.00 -2.21 0.06", "Te 4.78 2.81 1.71"], "next_states_found": [{"higher_by_eV": {"HSE06": 0.1}, "net_spin_μB": 1, "structure": "One Ru lies 0.41 Å sideways from a site of Mo, with 6 Te at 2.58 (×2), 2.67 (×3) and 2.70 Å and 3 Mo at 3.15, 3.26 and 3.46 Å. One H lies 0.03 Å beyond the sheet's outer plane of atoms, in line with a site of Mo along the normal, with 1 Mo at 1.71 Å. The Ru and the H are 4.50 Å apart."}, {"higher_by_eV": {"HSE06": 0.19}, "net_spin_μB": 3, "structure": "One Ru lies 0.31 Å sideways from a site of Mo, with 6 Te at 2.59 (×2), 2.68 (×3) and 2.70 Å and 3 Mo at 3.22, 3.31 and 3.50 Å. One H lies 0.03 Å beyond the sheet's outer plane of atoms, in line with a site of Mo along the normal, with 1 Mo at 1.73 Å. The Ru and the H are 4.23 Å apart."}]}, {"charge": -1, "method": "HSE06", "net_spin_μB": 0, "structure": "One Ru lies 0.21 Å along the normal and 0.60 Å sideways from a site of Mo, with 5 Te at 2.53, 2.55, 2.63 and 2.67 (×2) Å and 3 Mo at 3.03, 3.19 and 3.24 Å. From it, that site's other neighbours are 1 Te at 3.47 Å. One H lies 1.30 Å beyond the sheet's outer plane of atoms, leaning from its nearest atom, with 1 Te at 1.71 Å. The Ru and the H are 5.17 Å apart.", "largest_moments_μB": ["Mo -0.76", "Mo 0.74", "Mo -0.10", "Mo 0.07", "Mo -0.06", "Mo 0.05", "Mo 0.05"], "Bader_charges_e": ["Ru -0.18", "H -0.28"], "one_electron_levels_in_the_gap_eV": {"HSE06": ["0.07: up, filled, 62% on Mo, 29% on Te, 9% on Ru", "0.39: up, filled, 54% on Mo, 34% on Te, 11% on Ru", "1.46: up, empty, 61% on Mo, 28% on Te, 11% on Ru", "0.39: down, filled, 53% on Mo, 33% on Te, 14% on Ru", "1.46: down, empty, 60% on Mo, 28% on Te, 12% on Ru"], "r²SCAN+rVV10 with spin–orbit coupling": ["0.45 (×2): filled", "0.96 (×2): empty"]}, "charge_correction_eV": 0.63, "nearest_atoms": ["Ru 1.75 0.87 -0.20", "H -1.75 -0.87 3.18", "Te -0.72 -0.23 1.98", "Te -0.46 -0.06 -1.36", "Te 1.08 2.71 1.62", "Te 3.09 -0.31 -1.99", "Te 2.98 -0.18 1.77", "Te 1.09 2.86 -1.79", "Te -2.41 -3.31 1.88", "Te -4.26 -0.24 1.93", "Mo 4.77 0.65 -0.08", "Mo 2.88 3.85 -0.06", "Mo 2.88 -2.16 -0.02", "Mo -2.56 0.79 0.17", "Mo -0.62 -2.30 0.14", "Mo -0.70 3.98 0.00", "Te 4.67 2.78 -1.80", "Te 4.66 2.76 1.68", "Te 1.20 -3.23 1.85", "Te -2.39 2.90 1.85", "Mo -4.12 -2.23 0.08"], "next_states_found": [{"higher_by_eV": {"HSE06": 0.11}, "net_spin_μB": 2, "structure": "One Ru lies 0.22 Å along the normal and 0.55 Å sideways from a site of Mo, with 5 Te at 2.57 (×2), 2.63 (×2) and 2.67 Å and 3 Mo at 3.12, 3.14 and 3.58 Å. From it, that site's other neighbours are 1 Te at 3.44 Å. One H lies 1.30 Å beyond the sheet's outer plane of atoms, leaning from its nearest atom, with 1 Te at 1.70 Å. The Ru and the H are 5.14 Å apart."}, {"higher_by_eV": {"HSE06": 0.14}, "net_spin_μB": 0, "structure": "One Ru lies 0.22 Å along the normal and 0.57 Å sideways from a site of Mo, with 5 Te at 2.58 (×2), 2.62 (×2) and 2.67 Å and 3 Mo at 3.10, 3.12 and 3.56 Å. From it, that site's other neighbours are 1 Te at 3.46 Å. One H lies 1.31 Å beyond the sheet's outer plane of atoms, leaning from its nearest atom, with 1 Te at 1.70 Å. The Ru and the H are 5.16 Å apart. Its moments are opposed (a broken-symmetry state), so this isn't a true gap between multiplets."}]}, {"charge": -2, "method": "HSE06", "net_spin_μB": 1, "structure": "One Ru lies 0.22 Å along the normal and 0.69 Å sideways from a site of Mo, with 5 Te at 2.54, 2.56, 2.61, 2.65 and 2.68 Å and 3 Mo at 2.98, 3.14 and 3.30 Å. From it, that site's other neighbours are 1 Te at 3.57 Å. One H lies 1.35 Å beyond the sheet's outer plane of atoms, leaning from its nearest atom, with 1 Te at 1.71 Å. The Ru and the H are 5.26 Å apart.", "largest_moments_μB": ["Mo 0.86", "Mo 0.76", "Mo -0.76", "Mo -0.13", "Ru 0.12", "Mo 0.11", "Mo 0.10"], "Bader_charges_e": ["Ru -0.19", "H -0.28"], "one_electron_levels_in_the_gap_eV": {"HSE06": ["0.38: up, filled, 53% on Mo, 32% on Te, 15% on Ru", "0.50: up, filled, 59% on Mo, 29% on Te, 12% on Ru", "0.09: down, filled, 59% on Mo, 32% on Te, 9% on Ru", "0.27: down, filled, 61% on Mo, 31% on Te, 8% on Ru", "0.42: down, filled, 53% on Mo, 34% on Te, 13% on Ru"], "r²SCAN+rVV10 with spin–orbit coupling": ["0.05: filled", "0.10: filled", "0.19: filled", "0.39: filled", "0.45: filled", "0.54: filled"]}, "charge_correction_eV": 2.58, "nearest_atoms": ["Ru 1.78 0.88 -0.22", "H -1.78 -0.88 3.23", "Te -0.77 -0.31 1.97", "Te -0.46 -0.14 -1.29", "Te 1.06 2.66 1.60", "Te 3.09 -0.35 -2.01", "Te 2.97 -0.24 1.75", "Te 1.05 2.82 -1.81", "Te -4.32 -0.31 1.94", "Te -2.54 -3.40 1.96", "Mo 4.75 0.64 -0.10", "Mo 2.84 3.83 -0.07", "Mo 2.97 -2.19 -0.04", "Mo -2.61 0.72 0.18", "Mo -0.86 -2.41 0.17", "Mo -0.74 3.93 0.00", "Te 4.63 2.75 -1.81", "Te 4.61 2.73 1.67", "Te -2.42 2.84 1.85", "Te 1.17 -3.22 1.78"], "next_states_found": [{"higher_by_eV": {"HSE06": 0.08}, "net_spin_μB": 3, "structure": "One Ru lies 0.22 Å along the normal and 0.65 Å sideways from a site of Mo, with 5 Te at 2.54, 2.57, 2.62, 2.65 and 2.68 Å and 3 Mo at 3.00, 3.16 and 3.33 Å. From it, that site's other neighbours are 1 Te at 3.57 Å. One H lies 1.36 Å beyond the sheet's outer plane of atoms, leaning from its nearest atom, with 1 Te at 1.71 Å. The Ru and the H are 5.26 Å apart."}]}], "lowest_neutral_shapes_of_the_search": [{"method": "r²SCAN+rVV10, roughly, in the small cell", "above_the_lowest_eV": 0.0, "net_spin_μB": 1, "structure": "One Ru lies 0.20 Å along the normal and 0.38 Å sideways from a site of Mo, with 6 Te at 2.57, 2.60, 2.63 (×2), 2.70 and 3.29 Å and 3 Mo at 3.21, 3.34 and 3.37 Å. One H lies 1.26 Å beyond the sheet's outer plane of atoms, leaning from its nearest atom, with 1 Te at 1.73 Å. The Ru and the H are 5.02 Å apart."}, {"method": "r²SCAN+rVV10, roughly, in the small cell", "above_the_lowest_eV": 0.26, "net_spin_μB": 1, "structure": "One Ru lies 0.40 Å sideways from a site of Mo, with 6 Te at 2.59 (×2), 2.70 (×3) and 2.72 Å and 3 Mo at 3.13, 3.28 and 3.51 Å. One H lies 0.02 Å beyond the sheet's outer plane of atoms, in line with a site of Mo along the normal, with 1 Mo at 1.71 Å. The Ru and the H are 4.53 Å apart."}, {"method": "r²SCAN+rVV10, roughly, in the small cell", "above_the_lowest_eV": 0.29, "net_spin_μB": 1, "structure": "One Ru lies 0.36 Å sideways from a site of Mo, with 6 Te at 2.60 (×2), 2.69 (×3) and 2.71 Å and 3 Mo at 3.19, 3.33 and 3.51 Å. One H lies 0.02 Å beyond the sheet's outer plane of atoms, in line with a site of Mo along the normal, with 1 Mo at 1.74 Å and 1 Te at 2.02 Å. The Ru and the H are 4.25 Å apart."}, {"method": "r²SCAN+rVV10, roughly, in the small cell", "above_the_lowest_eV": 0.35, "net_spin_μB": 1, "structure": "One Ru lies 0.37 Å sideways from a site of Mo, with 6 Te at 2.57, 2.59, 2.69 (×2) and 2.71 (×2) Å and 3 Mo at 3.22, 3.32 and 3.54 Å. One H lies 0.01 Å beyond the sheet's outer plane of atoms, in line with a site of Mo along the normal, with 1 Mo at 1.73 Å. The Ru and the H are 3.67 Å apart."}], "the_same_neutral_atoms_as_another_defect": {"lower_by_eV": {"HSE06": 0.95, "r²SCAN+rVV10": 0.84}, "method": "HSE06", "net_spin_μB": 1, "structure": "One Ru lies 0.43 Å sideways from a site of Mo, with 6 Te at 2.57 (×2), 2.68 (×2) and 2.71 (×2) Å and 3 Mo at 3.15, 3.23 and 3.47 Å. One H lies in the sheet's middle plane, bridging two atoms, with 2 Mo at 1.85 Å. The Ru and the H are 2.82 Å apart."}, "run_times": ["r²SCAN+rVV10 single point in our DFT code (36 atoms): 14 s on 4 vCPUs (AMD EPYC).", "r²SCAN+rVV10 rough relaxations of the search, up to eight in turn, in our DFT code, 24 runs (37 atoms): 40 to 3,045 s each on 4 vCPUs (AMD EPYC 9755).", "relaxations with a learned potential, and not DFT (37 atoms): 3 s on one shared H100.", "r²SCAN+rVV10 single point in our DFT code, 7 runs (108 to 109 atoms): 46 to 288 s each on 16 vCPUs (AMD EPYC, AMD EPYC 9755, Intel Xeon 6975P-C).", "r²SCAN+rVV10 relaxation in our DFT code, 22 runs (109 atoms): 203 to 1,242 s each on 16 vCPUs (AMD EPYC 9755, Intel Xeon 6975P-C).", "HSE06 single point in our DFT code (108 atoms): 408 s on 16 vCPUs (AMD EPYC).", "HSE06 relaxation in our DFT code, 25 runs (109 atoms): 16 to 69 s each on one H100.", "r²SCAN+rVV10 search for a lower electronic state in our DFT code, 7 runs (109 atoms): 1,028 to 1,294 s each on 16 vCPUs (AMD EPYC 9755, Intel Xeon 6975P-C).", "HSE06 search for a lower electronic state in our DFT code, 10 runs (109 atoms): 80 to 276 s each on one H100.", "screened hybrid single point in our DFT code (108 atoms): 43 s on one H200.", "screened hybrid single point with a search for a lower electronic state in our DFT code, 5 runs (109 atoms): 69 to 221 s each on one H100.", "rev-vdW-DF2 single point in our DFT code (108 atoms): 52 s on 16 vCPUs (AMD EPYC).", "rev-vdW-DF2 relaxation with a search for a lower electronic state in our DFT code, 5 runs (109 atoms): 208 to 768 s each on 16 vCPUs (AMD EPYC 9755, Intel Xeon 6975P-C).", "r²SCAN+rVV10 spin–orbit single point in our DFT code (108 atoms): 17 s on one H100.", "r²SCAN+rVV10 spin–orbit single point with a search for a lower electronic state in our DFT code, 5 runs (109 atoms): 31 to 85 s each on one H100.", "r²SCAN+rVV10 search for a lower electronic state in our DFT code, in which at least one calculation stopped for want of memory (109 atoms): 878 s on 16 vCPUs (AMD EPYC 9755).", "r²SCAN+rVV10 search for a lower electronic state in our DFT code (109 atoms): 60 s on one H100."]}